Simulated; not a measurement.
{"formula": "Ag2Cr2O7", "space_group": "C2/m", "property": "lattice thermal conductivity", "of": {"temperature_K": 300}, "method": {"name": "the phonons' Boltzmann equation with three-phonon, four-phonon and isotope scattering, and wave-like tunnelling between branches, on forces from r²SCAN", "program": "The DFT code, phono3py 4.13 and FourPhonon 1.3, with our own scripts for the force constants", "known_error": "In our tests near 300 K, some in PBEsol, crystals that were too anharmonic for this method or had imaginary modes came out at 0.3 to 4 times the measured value."}, "notes": ["The crystal is taken as perfectly ordered, and any mixing of its elements on one kind of site, as in a solid solution, would usually lower the conductivity, and greatly if their masses differ widely.", "An element's sites are numbered in the order in which the structure lists them.", "Wavevectors q are in the reciprocal axes of the conventional cell. After ≡ comes the shortest equivalent one.", "The remaining notes are on the crystal's structure and ground state.", "The gap in r²SCAN is typically 20 to 30% too narrow, by our tests."], "caution": "Some of these results are doubtful; see the notes after them.", "structure": {"cell": {"a": 7.335, "b": 9.064, "c": 4.885, "beta": 103.07}, "sites": [["Ag", "4g", 0, 0.3042, 0], ["Cr", "4i", 0.2157, 0, 0.4097], ["O", "2c", 0, 0, 0.5], ["O", "4i", 0.3776, 0, 0.6987], ["O", "8j", 0.23, 0.147, 0.2245]], "relaxed_in": "r²SCAN", "starting_structure": "a calculated one from the Alexandria database"}, "values": {"conductivity_W_per_m_K": null}, "ground_state": {"method": "r²SCAN", "program": "dft", "energy_above_hull_meV_per_atom": 0, "magnetic_order": "none"}, "notes_on_the_results": {"notes": ["The conductivity isn't settled, since the calculation gives its phonons a mean width of 23.1% of their frequencies, counting none as over 100%, which is too wide for the method, whose limit is 8%. That width may be the method's error, since the crystal has stiff bonds, with phonons up to 973 cm⁻¹, and where such bonds swing, as in a molecular ion, this method can overstate four-phonon scattering. Without four-phonon scattering, whose calculated rates are unsure once they are so high, the mean width would be 7.9%. The fitted force constants give no imaginary phonon.", "The solution itself came to 0.86 W/(m K), as a mean over directions. That and the figures below may be far off, and count as no values. In our tests, crystals that were too anharmonic mostly came out at 0.4 to 0.9 times their measured conductivities, but CuI at 4 times. The force constants were fitted to the forces in 128 randomly displaced supercells, with Born charges found by perturbation theory with r²SCAN.", "By direction, the solution came to 0.88 W/(m K) along a, 0.84 along b and 0.84 along c, and its principal values are 0.83, 0.84 and 0.90. The lowest lies 20° from c.", "The heat capacity is 2.20 MJ/(m³ K). In displacements as large as classical thermal motion's, the cubic forces are 16% of the harmonic ones. The strongest bonds set that figure, which says little of a loosely held atom. Over all the modes, most of which carry little heat, the phonons' widths are on average 23.1% of their frequencies, and would be 7.9% without four-phonon scattering. Four-phonon collisions make 49% of the scattering of those that carry the heat.", "Half of the heat is carried by phonons below 46 cm⁻¹, and nine tenths below 248, in a spectrum that reaches 973 and whose widest gap runs from 489 to 795. Half is carried by free paths of over 0.93 nm, in modes that hold 2.4% of the heat capacity. Half is carried by phonons that are faster than 2.0 km/s, and half by those that live longer than 0.64 ps. These medians follow whichever modes still carry the heat, so more scattering can raise them.", "By frequency, in steps of 50 cm⁻¹ from zero, the shares of the heat are 52, 15, 11, 9, 4, 2, 1 and 4%, with 3% above 400. By branch, counted from the lowest at each wavevector, the first 6 carry 22, 21, 12, 2, 2 and 2%, and the other 27 together 39%.", "These are the 8 modes with the largest shares of the heat on this mesh of 770 wavevectors, each with its number of equivalent wavevectors, its frequency, speed and lifetime, and their joint share: branch 1 at q = (1/7, 1/5, 0), ×4, 18 cm⁻¹, 2.4 km/s, 11 ps, 4.0%; branch 3 at q = (0, 0, 1/11), ×2, 25 cm⁻¹, 3.9 km/s, 4.9 ps, 2.3%; branch 2 at q = (0, 0, 1/11), ×2, 16 cm⁻¹, 2.5 km/s, 12 ps, 2.3%; branch 2 at q = (0, 1/5, 0), ×2, 19 cm⁻¹, 2.5 km/s, 8.4 ps, 2.0%; branch 3 at q = (0, 1/5, 0), ×2, 28 cm⁻¹, 3.6 km/s, 3.7 ps, 1.9%; branch 1 at q = (1/7, 1/5, −1/11), ×4, 18 cm⁻¹, 2.7 km/s, 4.3 ps, 1.8%; branch 1 at q = (0, 1/5, 1/11), ×4, 11 cm⁻¹, 1.4 km/s, 14 ps, 1.8%; branch 2 at q = (1/7, 0, −1/11), ×2, 15 cm⁻¹, 2.0 km/s, 13 ps, 1.6%. The modes nearest Γ also stand for the longer waves that the mesh misses, so their shares, and those of the lowest frequencies, depend on the mesh. The four-phonon rates are sampled at random, so the lifetime and share of a mode that is scattered mostly that way can be far off.", "It would be 65% higher without four-phonon scattering, the same with one isotope of each element, and the same by relaxation times, which treat every collision as resisting the flow. Tunnelling between modes gives 58% of it, or 0.49 W/(m K), which is left out of the shares of the heat above. Our own correction for the longest sound waves, which phono3py's mesh samples poorly, gives 5% of the conductivity. In grains of 100 nm, whose walls scatter every phonon, it is 0.83 W/(m K), or 97% as much. That includes 0.50 W/(m K) of tunnelling, which was calculated again with the walls' scattering added to the modes' widths. Of the heat in those grains, tunnelling aside, half is carried below 52 cm⁻¹ and nine tenths below 258, and the lowest three branches carry 52%. With tunnelling, the conductivity within such a grain is 0.86 W/(m K) along a, 0.81 along b and 0.81 along c. Tunnelling isn't calculated again for the mean values without four-phonon scattering and with one isotope of each element, but is held at 0.49 W/(m K).", "By the fitted force constants, the lowest optical mode at Γ is 55 cm⁻¹, moving the atoms mostly along c, with 95% of its kinetic energy on Ag; and the lowest mode of the waves that double the cell, at q = (1, 0, 1/2) ≡ (0, 1, 1/2), is 18 cm⁻¹, with 55% of its kinetic energy on Ag and 35% on O (18% on O3 and 17% on O1). Under 40 cm⁻¹ the fit can be off by tens of cm⁻¹, and can hide a weak instability. A mode can be low because its atoms are heavy, so these shares needn't show which atom is held most loosely.", "At 300 K its phonons are strongly damped. Heat then also shifts their frequencies, which is left out, and can change the value by a third or more. The widths and the four-phonon share may be too high, and the conductivity too low, since the crystal has stiff bonds, with phonons up to 973 cm⁻¹, and where such bonds swing, as in a molecular ion, this method can overstate four-phonon scattering.", "In its harmonic spectrum, by frozen waves, a mode at Γ or on the zone's boundary is too soft, beside the calculation's noise, to be sure of its frequency or that it's real."]}, "run_times": {"this_property": ["Drawing of randomly displaced supercells: 3 s on 4 vCPUs (AMD EPYC).", "r²SCAN single point, 96 runs: from 8 s (44 atoms, 12 k-points) to 24 s (55 atoms, 9 k-points) on 16 vCPUs (AMD EPYC), summing to 21 min.", "r²SCAN single point, 36 runs: from 16 s (33 atoms, 12 k-points) to 34 s (33 atoms, 18 k-points) on 4 vCPUs (AMD EPYC), summing to 15 min.", "r²SCAN DFPT permittivity and Born charges with their ground state (11 atoms, 160 k-points, further k-points of its own for the field's response): 17 s on 16 vCPUs (AMD EPYC).", "phono3py and FourPhonon, phonon Boltzmann transport with three-phonon scattering and randomly sampled four-phonon processes, after a fit of force constants to given forces (11 atoms, 770 three-phonon q-points): 7.5 min on 16 vCPUs (AMD EPYC).", "Together these used 8.7 vCPU-hours."]}}